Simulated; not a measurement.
{"formula": "SrCoOSe", "space_group": "P6_3mc", "property": "refractive index and optical absorption", "method": {"name": "r²SCAN by independent particles, moved to HSE06's gap, without excitons, local fields, phonons or spin–orbit coupling", "program": "dft", "known_error": "We have no test on magnets, and in our tests on 54 other crystals with direct gaps over 1.2 eV, it missed the refractive index measured below the gap by 3% on average."}, "notes": ["The onsets share the error of HSE06's gap. In our tests on 44 magnetic insulators of 3d metals, HSE06 missed the measured gap, mostly an edge of absorption, by 0.7 eV on average, and was usually too wide.", "The remaining notes are on the crystal's structure and ground state.", "r²SCAN can choose the wrong magnetic order, or give one to a crystal that really has none.", "r²SCAN puts the magnetic metals Cr, Fe and Co too low in energy beside many of their compounds, so this crystal's energy above the hull may be too high."], "caution": "Some of these results are doubtful; see the notes after them.", "structure": {"cell": {"a": 4.02, "c": 11.441}, "sites": [["Sr", "2b", "1/3", "2/3", 0], ["Co", "2a", 0, 0, 0.2243], ["O", "2a", 0, 0, 0.0633], ["Se", "2b", "1/3", "2/3", 0.2966]], "relaxed_in": "r²SCAN", "starting_structure": "a calculated one from the Alexandria database"}, "values": {"refractive_index_at_long_wavelengths": 2.15, "electronic_permittivity": 4.64, "refractive_index_at_589_nm": 2.25, "refractive_index_at_589_nm_by_polarisation": {"across c": 2.31, "along c": 2.12}, "birefringence_at_long_wavelengths": 0.157, "birefringence_at_589_nm": 0.206, "abbe_number": 14, "onset_of_direct_absorption_at_1_per_μm_eV": 3.22, "onset_above_band_gap_eV": 0.02, "onset_of_direct_absorption_at_10_per_μm_eV": 3.47, "direct_absorption_at_589_nm_per_μm": 0, "efficiency_of_an_ideal_solar_cell_0.5_μm_thick_by_direct_absorption_percent": 2.7}, "ground_state": {"method": "r²SCAN", "program": "dft", "energy_above_hull_meV_per_atom": 23, "magnetic_order": "antiferromagnetic"}, "notes_on_the_results": {"notes": ["Every transition is moved up by 1.84 eV, which makes the least direct gap 3.22 eV, as in HSE06. That is also its band gap, to within 0.02 eV.", "The transition across r²SCAN's least direct gap is weak: its Kane energy 2|p|²/m is 0.01 eV, as a mean over polarisations (0.02 across c and 0.00 along c). Several states lie at each end, and the Kane energy is summed over those at one end. The first transition at that point whose mean Kane energy is 1 eV or more lies 1.84 eV higher.", "Some polarisation reaches 1 per μm at 3.22 eV, and at 3.38 eV all of them do, a spread of 0.16 eV. By axis, it is first reached at 3.22 eV across c and 3.38 eV along c.", "Up to 10 eV, the mean ε₂, smoothed, has 5 peaks, of which the lowest in energy and the most prominent are 3.0 at 4.4 eV, 2.8 at 5.2 eV, 5.2 at 6.9 eV and 5.5 at 8.0 eV.", "The shift exceeds the gap that it corrects, so the strength of the absorption near the edge is uncertain. Where that absorption is strong, the index is uncertain too, even at long wavelengths. In a magnet one shift for all transitions is crude, and those within an ion's own shell, which colour many such crystals, are missing. Its magnetic order, with its orbitals, has less symmetry than the given structure, and so adds to any difference between polarisations. Domains, or warmth, would average that part out.", "The order of its spins splits polarisations that the given structure makes alike, so the spread of the onsets is unsure, and the birefringence may owe something to that order.", "The remaining notes are on the crystal's structure and ground state.", "A non-collinear magnetic order, of which none was calculated, is likely to be lower.", "In its magnetic order, a distortion shifts atoms by up to 0.01 Å, which is averaged out in the structure that is given.", "Without a U, the gap in r²SCAN of a compound with moments on an open d shell can be several times too narrow."]}, "run_times": {"this_property": ["HSE06 single point with band energies (32 atoms, 18 k-points, bands at 7 k-points, spin-polarised): 4.0 min on 32 vCPUs (AMD EPYC).", "r²SCAN single point with independent-particle optics, 2 runs (32 atoms, 144 k-points, spin-polarised): 4.5 min (1 k-point for the optics, 125 empty bands) and 1.9 h (203 empty bands) on 16 vCPUs (AMD EPYC).", "Together these used 33 vCPU-hours."]}}